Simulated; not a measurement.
{"formula": "Cs2LiAs", "space_group": "Cmcm", "property": "band gap", "method": {"name": "HSE06, without phonons or spin–orbit coupling, but for the values that name the coupling", "program": "dft", "known_error": "In our tests on 150 semiconductors to which it gave 1 to 4 eV, HSE06 missed the measured gap by 0.3 eV on average, and was up to about 1 eV too narrow in ionic ones."}, "values": {"band_gap_eV": 1.54, "gap_type": "direct", "valence_top_at": "Γ", "conduction_bottom_at": "Γ", "least_direct_gap_eV": 1.54, "band_gap_with_spin_orbit_eV": 1.54}, "structure": {"cell": {"a": 11.195, "b": 8.088, "c": 6.437}, "sites": [["Cs", "8g", 0.167, 0.3591, 0.25], ["Li", "4a", 0, 0, 0], ["As", "4c", 0, 0.769, 0.25]], "relaxed_in": "r²SCAN+rVV10", "starting_structure": "a calculated one, made by putting other elements into a structure from the Materials Project or the Crystallography Open Database and relaxing it with the learned potential PET-OMat"}, "ground_state": {"method": "r²SCAN+rVV10", "program": "dft", "energy_above_hull_meV_per_atom": 0, "band_gap_eV": 1.33, "magnetic_order": "none"}, "notes_on_the_results": {"notes": ["Spin–orbit coupling doesn't change the gap in r²SCAN on this structure, and so is taken not to change HSE06's."]}, "run_times": {"this_property": ["HSE06 single point with band energies (8 atoms, 75 k-points, bands at 6 k-points): 25 s on 16 vCPUs (Intel Xeon).", "r²SCAN single point, 2 runs (8 atoms): 16 s (36 k-points) and 29 s (144 k-points) on 4 vCPUs (Intel Xeon).", "r²SCAN single point with band energies, 3 runs (8 atoms, 36 k-points): from 5 s (bands at 14 k-points) to 23 s (bands at 55 k-points) on 4 vCPUs (Intel Xeon), summing to 41 s.", "r²SCAN+SOC single point with band energies (8 atoms, 36 k-points, with a search for the band edges over many further k-points): 6 s on 16 vCPUs (AMD EPYC).", "Together these used 14 vCPU-minutes.", "Of these, the runs added for a study of the band edges with spin–orbit coupling (methods run: r²SCAN, r²SCAN+SOC) used 7.3 vCPU-minutes.", "A calculation may also rest on runs that weren't added for it."]}}